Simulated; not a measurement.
{"formula": "KYSiS4", "space_group": "P2_1", "property": "phonon spectrum", "method": {"name": "harmonic phonons by finite displacements in r²SCAN", "program": "The DFT code for the forces and phonopy 4.13 for the interpolation, with our own scripts for the force constants and sums", "known_error": "In our tests of r²SCAN on insulators without moments, the highest optical frequency at Γ, without any longitudinal shift, was typically 1.3% from the measured one (91 crystals) and the entropy at 298 K 1.2% (62), with nine in ten within about 6 and 4%, but one soft polar mode was 30% too low."}, "notes": ["The force constants are from frozen waves at 8 distinct wavevectors, on a superlattice that is at least 12 Å across.", "The LO–TO splitting is from Born charges and ε∞ found by perturbation theory with r²SCAN.", "The optical frequencies at Γ are without the shift of the longitudinal modes.", "The sums over the modes are given whether or not the crystal survives to each temperature, and leave out anharmonicity and thermal expansion.", "An instability between the calculated wavevectors could be missed, as could a weak one to a uniform strain.", "The Debye temperature is that of a Debye spectrum with the same mean frequency, and can lie far from the usual one, which rests on the sound waves.", "The dispersion's lines are in the reciprocal axes of the conventional cell, and run from Γ up to the wave that doubles the primitive cell. A point with * is interpolated, which is least sure for the lowest branches, and can make a real mode imaginary. At ζ = 0 the longitudinal modes have their shift for that direction.", "Wavevectors q are in the reciprocal axes of the conventional cell.", "The remaining notes are on the crystal's structure and ground state.", "The gap in r²SCAN is typically 20 to 30% too narrow, by our tests."], "values": {"has_imaginary_modes": false, "highest_frequency_cm-1": 595, "optical_frequencies_at_gamma_cm-1": [71, 73, 78, 82, 99, 102, 103, 108, 116, 119, 122, 128, 142, 151, 153, 161, 169, 180, 184, 188, 190, 206, 223, 226, 242, 251, 268, 276, 277, 294, 302, 408, 411, 505, 509, 537, 545, 563, 565], "highest_longitudinal_frequency_at_gamma_cm-1": 594, "frequencies_at_zone_boundary_cm-1": {"q = (0, 0, 1/2)": [26, 31, 53, 64, 67, 84, 84, 100, 103, 108, 111, 116, 117, 118, 133, 143, 151, 153, 164, 174, 181, 186, 188, 190, 208, 223, 227, 241, 252, 272, 276, 277, 294, 306, 408, 411, 505, 509, 537, 550, 569, 570], "q = (1/2, 0, 1/2)": [49, 54, 59, 63, 74, 83, 89, 94, 99, 106, 114, 116, 122, 122, 132, 140, 154, 160, 162, 168, 172, 175, 192, 201, 208, 222, 233, 238, 257, 258, 275, 288, 301, 307, 408, 409, 503, 511, 535, 543, 568, 595], "q = (0, 1/2, 0)": [54, 54, 62, 62, 77, 77, 83, 83, 98, 98, 115, 115, 129, 129, 146, 146, 154, 154, 171, 171, 186, 186, 202, 202, 222, 222, 236, 236, 260, 260, 279, 279, 288, 288, 405, 405, 522, 522, 542, 542, 560, 560], "q = (0, 1/2, 1/2)": [58, 58, 67, 67, 77, 77, 86, 86, 95, 95, 118, 118, 126, 126, 145, 145, 155, 155, 170, 170, 185, 185, 201, 201, 225, 225, 236, 236, 260, 260, 278, 278, 287, 287, 405, 405, 518, 518, 541, 541, 562, 562], "q = (1/2, 0, 0)": [60, 63, 67, 70, 76, 78, 80, 82, 99, 108, 112, 117, 121, 122, 134, 138, 152, 161, 162, 167, 174, 176, 189, 200, 210, 222, 234, 238, 253, 262, 272, 289, 303, 308, 408, 410, 503, 511, 538, 543, 579, 584], "q = (1/2, 1/2, 1/2)": [60, 60, 76, 76, 84, 84, 88, 88, 107, 107, 113, 113, 124, 124, 131, 131, 160, 160, 170, 170, 190, 190, 204, 204, 220, 220, 240, 240, 249, 249, 278, 278, 293, 293, 404, 404, 519, 519, 536, 536, 571, 571], "q = (1/2, 1/2, 0)": [64, 64, 71, 71, 81, 81, 93, 93, 106, 106, 112, 112, 125, 125, 132, 132, 160, 160, 170, 170, 190, 190, 204, 204, 220, 220, 240, 240, 250, 250, 278, 278, 292, 292, 404, 404, 520, 520, 537, 537, 570, 570]}, "dispersion_cm-1": {"(ζ, 0, 0)": {"ζ = 0": [0, 0, 0, 71, 76, 78, 82, 99, 102, 104, 108, 116, 119, 122, 128, 142, 151, 153, 161, 175, 180, 188, 190, 206, 212, 226, 228, 242, 251, 268, 277, 288, 294, 315, 408, 411, 505, 509, 537, 549, 565, 586], "ζ = 1/4*": [33, 35, 60, 72, 75, 78, 84, 92, 99, 105, 109, 115, 119, 126, 131, 139, 150, 154, 165, 169, 176, 184, 192, 199, 212, 222, 234, 238, 254, 263, 274, 290, 298, 313, 408, 411, 504, 510, 537, 546, 572, 586], "ζ = 1/2": [60, 63, 67, 70, 76, 78, 80, 82, 99, 108, 112, 117, 121, 122, 134, 138, 152, 161, 162, 167, 174, 176, 189, 200, 210, 222, 234, 238, 253, 262, 272, 289, 303, 308, 408, 410, 503, 511, 538, 543, 579, 584]}, "(0, ζ, 0)": {"ζ = 0": [0, 0, 0, 73, 73, 80, 82, 99, 102, 103, 116, 119, 121, 126, 128, 142, 151, 153, 164, 169, 184, 188, 190, 196, 207, 223, 235, 242, 260, 268, 276, 282, 294, 302, 408, 411, 509, 528, 543, 545, 563, 566], "ζ = 1/4*": [24, 34, 56, 72, 74, 79, 82, 90, 93, 109, 115, 115, 127, 128, 132, 148, 149, 158, 169, 169, 183, 189, 191, 200, 213, 223, 234, 240, 260, 265, 277, 282, 290, 296, 406, 408, 514, 527, 542, 543, 562, 563], "ζ = 1/2": [54, 54, 62, 62, 77, 77, 83, 83, 98, 98, 115, 115, 129, 129, 146, 146, 154, 154, 171, 171, 186, 186, 202, 202, 222, 222, 236, 236, 260, 260, 279, 279, 288, 288, 405, 405, 522, 522, 542, 542, 560, 560]}, "(0, 0, ζ)": {"ζ = 0": [0, 0, 0, 71, 73, 78, 82, 99, 102, 103, 108, 116, 120, 122, 142, 147, 151, 153, 161, 175, 180, 187, 190, 192, 206, 224, 226, 242, 251, 272, 276, 277, 294, 306, 408, 411, 505, 510, 537, 551, 565, 573], "ζ = 1/4*": [18, 20, 36, 67, 71, 81, 83, 100, 103, 105, 109, 116, 119, 121, 140, 143, 151, 153, 162, 175, 180, 187, 190, 190, 207, 223, 227, 241, 252, 272, 276, 277, 294, 306, 408, 411, 505, 510, 537, 551, 567, 572], "ζ = 1/2": [26, 31, 53, 64, 67, 84, 84, 100, 103, 108, 111, 116, 117, 118, 133, 143, 151, 153, 164, 174, 181, 186, 188, 190, 208, 223, 227, 241, 252, 272, 276, 277, 294, 306, 408, 411, 505, 509, 537, 550, 569, 570]}}, "density_of_states": {"bin_width_cm-1": 40, "percent_of_modes": [1, 11, 17, 13, 12, 11, 9, 7, 0, 0, 5, 0, 4, 5, 5]}, "mean_frequency_cm-1": 228, "mean_frequency_by_element_cm-1": {"K": 92, "Y": 137, "Si": 403, "S": 241}, "debye_temperature_of_the_mean_frequency_K": 437, "widest_gap_cm-1": 92, "branch_groups": [{"branches": 34, "range_cm-1": [0, 316], "kinetic_energy_percent": {"S": 58, "K": 18, "Y": 18}}, {"branches": 2, "range_cm-1": [404, 411], "kinetic_energy_percent": {"S": 100}}, {"branches": 2, "range_cm-1": [503, 528], "kinetic_energy_percent": {"Si": 60, "S": 39}}, {"branches": 4, "range_cm-1": [535, 595], "kinetic_energy_percent": {"Si": 64, "S": 36}}], "zero_point_energy_meV_per_atom": 42.4, "vibrational_free_energy_meV_per_atom": {"50 K": 42, "100 K": 38, "200 K": 22, "298 K": -5, "600 K": -126, "1000 K": -345}, "vibrational_entropy_J_per_K_mol_atoms": {"50 K": 3.3, "100 K": 10.1, "200 K": 21.5, "298 K": 29.8, "600 K": 46.1, "1000 K": 58.5}, "isochoric_heat_capacity_J_per_K_mol_atoms": {"50 K": 6.4, "100 K": 13.3, "200 K": 19.5, "298 K": 22.0, "600 K": 24.1, "1000 K": 24.6}, "isochoric_specific_heat_at_298_K_J_per_g_K": 0.541, "mean_on_site_force_constant_N_per_m": {"K": 22, "Y": 123, "Si": 326, "S": 141}, "rms_displacement_along_one_axis_at_298_K_Å": {"K": 0.172, "Y": 0.105, "Si": 0.102, "S": 0.115}, "rms_displacement_along_one_axis_at_0_K_Å": {"K": 0.072, "Y": 0.043, "Si": 0.049, "S": 0.055}, "rms_displacement_by_axis_at_298_K_Å": {"K": {"a": 0.186, "b": 0.185, "c": 0.135}, "Y": {"a": 0.095, "b": 0.106, "c": 0.111}, "Si": {"a": 0.094, "b": 0.1, "c": 0.108}, "S": {"a": 0.108, "b": 0.118, "c": 0.117}}}, "structure": {"cell": {"a": 6.408, "b": 6.622, "c": 8.594, "beta": 107.49}, "sites": [["K", "2a", 0.232, 0, 0.4353], ["Y", "2a", 0.2702, 0.0217, 0.9499], ["Si", "2a", 0.2785, 0.4846, 0.1751], ["S", "2a", 0.0791, 0.4311, 0.9324], ["S", "2a", 0.0816, 0.4856, 0.3308], ["S", "2a", 0.4759, 0.7489, 0.2018], ["S", "2a", 0.4814, 0.7526, 0.7783]], "relaxed_in": "r²SCAN", "starting_structure": "a calculated one from the Materials Project"}, "ground_state": {"method": "r²SCAN", "program": "dft", "energy_above_hull_meV_per_atom": 0, "magnetic_order": "none"}, "notes_on_the_results": {"notes": ["The zone's boundary is listed only where a wave doubles the cell. The softest mode there has 49% of its kinetic energy on S, 37% on Y and 11% on Si, and moves the atoms mostly along b."]}, "run_times": {"this_property": ["r²SCAN single point, 43 runs (14 atoms, 48 k-points): 21 to 28 s each on 4 vCPUs (AMD EPYC), summing to 18 min.", "r²SCAN single point, 147 runs (28 atoms, 24 k-points): 10 to 18 s each on 16 vCPUs (AMD EPYC), summing to 32 min.", "r²SCAN DFPT permittivity and Born charges with their ground state (14 atoms, 30 k-points, further k-points of its own for the field's response): 25 s on 16 vCPUs (AMD EPYC).", "phonopy, phonon spectrum and thermal properties from given force constants (14 atoms): 4 s on 4 vCPUs (AMD EPYC).", "phonopy, phonon density of states from given force constants (14 atoms): 3 s on 4 vCPUs (AMD EPYC).", "phonopy, phonon dispersion from given force constants (14 atoms): 2 s on 4 vCPUs (AMD EPYC).", "Together these used 9.9 vCPU-hours."]}}